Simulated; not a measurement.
{"formula": "CaAuSn2", "space_group": "Cmcm", "property": "relaxed structure and formation energy", "method": {"name": "r²SCAN", "program": "dft", "known_error": "On alloys and other crystals with few anions or none in our tests, it missed measured formation enthalpies by 0.05 eV per atom and volumes by 1.5% on average. Its competing phases and elements may have used any of our builds. Put on one zero, their energies agreed within 0.13 meV per atom in nine of ten, but about one magnetic run in fifty ended in another state."}, "notes": ["A learned potential took the relaxation's first steps, and DFT finished it. No distortion of lower symmetry was looked for, except any that an order of spins or orbitals brings, so the crystal may be unstable against one.", "The values with spin–orbit coupling rest on a further run, with no atom moved. All the others leave it out.", "The hull is built from a list of measured and predicted phases of these elements, in the same method. Most of those were relaxed by a learned potential and then loosely by DFT, which in a few left the potential's cell as it was.", "In our tests the cohesive energies of 22 transition metals missed by 0.4 eV per atom on average, and a compound carries its elements' errors in proportion.", "The states at the Fermi level are averaged over about 0.1 eV.", "The formation energy is relative to fcc Ca, fcc Au and grey Sn.", "Our list of phases has no other structure of this formula, so none was compared.", "r²SCAN puts grey tin, the reference for Sn, about 0.1 eV per atom too far below white tin, the metal (against the real difference in Mehl et al., arXiv:2010.07168). So a metal's formation energy can be about 0.1 eV too high for each Sn atom, as our fit to measured intermetallics also finds, with a wide scatter. That changes its energy above the hull only where elemental Sn is a competing phase."], "caution": "Some of these results are doubtful; see the notes after them.", "values": {"formation_energy_eV_per_atom": -0.49, "energy_above_hull_meV_per_atom": 111, "cohesive_energy_eV_per_atom": 3.5, "band_gap_eV": 0.0, "states_at_fermi_level_per_eV_per_atom": 0.28, "unenhanced_sommerfeld_coefficient_mJ_per_K2_per_mol_of_atoms": 0.67, "density_g_per_cm3": 7.95, "volume_Å3_per_atom": 24.78, "magnetic_order": "none", "formation_energy_with_spin_orbit_eV_per_atom": -0.498, "band_gap_with_spin_orbit_eV": 0.0, "states_at_fermi_level_with_spin_orbit_per_eV_per_atom": 0.29, "dimensions_of_bonding": 3, "is_polar": false, "nearest_neighbours_Å": {"Au–Sn": 2.82, "Ca–Au": 3.14}, "neighbours": {"Ca": "3 Au (1 at 3.14 and 2 at 3.52 Å) and 10 Sn (4 at 3.19, 2 at 3.70 and 4 at 3.72 Å)", "Au": "6 Sn (4 at 2.82 and 2 at 3.04 Å) and 3 Ca (1 at 3.14 and 2 at 3.52 Å)", "Sn": "3 Au (2 at 2.82 and 1 at 3.04 Å), 2 Sn at 3.15 and 3.16 Å and 5 Ca (2 at 3.19, 1 at 3.70 and 2 at 3.72 Å) [2 more Sn at 3.61 Å]"}, "lowest_mixture_of_other_formulas": [{"formula": "CaAuSn", "space_group": "Pnma", "share_of_atoms": 0.75, "formation_energy_eV_per_atom": -0.802, "structure_is_from": "the Materials Project"}, {"formula": "Sn", "share_of_atoms": 0.25}], "energy_above_that_mixture_meV_per_atom": 111}, "structure": {"cell": {"a": 4.509, "b": 11.703, "c": 7.514}, "sites": [["Ca", "4c", 0, 0.0817, 0.25], ["Au", "4c", 0, 0.8132, 0.25], ["Sn", "8f", 0, 0.3677, 0.0404]], "relaxed_in": "r²SCAN", "before_relaxation": {"source": "a calculated one from the Alexandria database", "space_group": "Cmcm", "cell": {"a": 4.503, "b": 11.46, "c": 7.882}, "sites": [["Ca", "4c", 0, 0.0743, 0.25], ["Au", "4c", 0, 0.7932, 0.25], ["Sn", "8f", 0, 0.3668, 0.045]]}}, "notes_on_the_results": {"notes": ["In a separate calculation of its elastic constants at 0 K, a strain lowered the structure's energy, so it came out mechanically unstable. These values are for it undistorted.", "No moments survive from a start with parallel spins.", "Its electrons could fill whole bands, but these overlap the next by at least 1.57 eV."]}, "run_times": {"relaxation_and_ground_state": ["The learned potential PET-MAD, first guess at the structure, which DFT may not use (8 atoms): 12 s on 4 vCPUs (Intel Xeon).", "r²SCAN single point, 4 runs (8 atoms): from 11 s (162 k-points, light settings) to 20 s (540 k-points) on 4 vCPUs (AMD EPYC), summing to 61 s.", "r²SCAN relaxation, 2 runs (8 atoms): 16 s (540 k-points, 5 steps) and 17 s (240 k-points, 8 steps) on 16 vCPUs (AMD EPYC).", "r²SCAN single point with band energies (8 atoms, 240 k-points, bands at 208 k-points): 15 s on 16 vCPUs (AMD EPYC).", "r²SCAN single point with density of states (8 atoms, 108 k-points, 864-point k-mesh for the density of states): 9 s on 16 vCPUs (AMD EPYC).", "r²SCAN+SOC single point with density of states (8 atoms, 108 k-points, 864-point k-mesh for the density of states): 28 s on 16 vCPUs (AMD EPYC).", "Together these used 28 vCPU-minutes."]}}